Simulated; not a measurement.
{"formula": "RbGeI3", "space_group": "Pnma", "property": "relaxed structure and formation energy", "method": {"name": "r²SCAN+rVV10", "program": "our DFT code"}, "notes": ["A learned potential took the relaxation's first steps, and DFT finished it. No distortion of lower symmetry was looked for, except any that an order of spins or orbitals brings, so the crystal may be unstable against one.", "The values with spin–orbit coupling rest on a further run, with no atom moved. All the others leave it out. In our tests on six compounds, our DFT code and VASP differed by 0.01 eV per atom on average in the coupling's effect on the formation energy.", "The hull is built from a list of measured and predicted phases of these elements, in the same method. Most of those were relaxed by a learned potential and then loosely by DFT, which in a few left the potential's cell as it was.", "A label such as I1 counts that element's sites, in the structure's order.", "The formation energy is relative to bcc Rb, diamond Ge and solid I₂.", "The gap of a halide in r²SCAN+rVV10 is typically 25 to 35% too narrow, by our tests.", "With spin–orbit coupling a gap in r²SCAN+rVV10 is usually too narrow, so it needn't be nearer the real one than the gap without."], "caution": "Some of these results are doubtful; see the notes after them.", "values": {"formation_energy_eV_per_atom": -0.89, "energy_above_hull_meV_per_atom": 0, "cohesive_energy_eV_per_atom": 2.74, "band_gap_eV": 2.3, "gap_is_direct": false, "least_direct_gap_eV": 2.41, "density_g_per_cm3": 4.71, "volume_Å3_per_atom": 38.0, "magnetic_order": "none", "formation_energy_with_spin_orbit_eV_per_atom": -0.877, "band_gap_with_spin_orbit_eV": 2.19, "least_direct_gap_with_spin_orbit_eV": 2.27, "dimensions_of_bonding": 3, "is_polar": false, "nearest_neighbours_Å": {"Ge–I": 2.83, "Rb–I": 3.7}, "neighbours": {"Rb": "9 I at 3.70 to 4.18 Å", "Ge": "6 I (1 at 2.83, 4 at 3.03 and 1 at 3.22 Å) [GeI₆ octahedron, uneven bonds, angles 85 to 94°]", "I1": "1 Ge at 2.83 Å and 4 Rb (2 at 3.70 and 2 at 3.73 Å)", "I2": "2 Ge at 3.03 Å (94° apart) and 3 Rb (2 at 3.72 and 1 at 3.81 Å)", "I3": "3 Ge (2 at 3.03 and 1 at 3.22 Å) and 2 Rb at 3.79 and 4.18 Å"}, "lowest_mixture_of_other_formulas": [{"formula": "Rb4GeI6", "space_group": "R-3c", "share_of_atoms": 0.55, "formation_energy_eV_per_atom": -1.338, "structure_is_from": "Alexandria"}, {"formula": "GeI2", "space_group": "R-3m", "share_of_atoms": 0.45, "formation_energy_eV_per_atom": -0.307, "structure_is_from": "the Materials Project"}], "energy_above_that_mixture_meV_per_atom": -16}, "measured": ["Measured on RbGeI3 (Pm-3m): volume 43.07 Å³/atom (diffraction)."], "structure": {"cell": {"a": 10.19, "b": 4.445, "c": 16.781}, "sites": [["Rb", "4c", 0.0767, 0.25, 0.1705], ["Ge", "4c", 0.3412, 0.25, 0.9385], ["I", "4c", 0.2098, 0.25, 0.7898], ["I", "4c", 0.3324, 0.25, 0.5014], ["I", "4c", 0.4751, 0.25, 0.1122]], "relaxed_in": "r²SCAN+rVV10", "before_relaxation": {"source": "a calculated one from the Materials Cloud three-dimensional crystals database, as copied in the data set Massive Atomic Diversity", "space_group": "Pnma", "cell": {"a": 10.149, "b": 4.403, "c": 16.716}, "sites": [["Rb", "4c", 0.0721, 0.25, 0.172], ["Ge", "4c", 0.3414, 0.25, 0.9408], ["I", "4c", 0.213, 0.25, 0.789], ["I", "4c", 0.3334, 0.25, 0.5006], ["I", "4c", 0.4744, 0.25, 0.109]]}}, "notes_on_the_results": {"notes": ["Through its 6 I, Ge shares edges with 4 Ge. That count leaves out Rb.", "Another structure of this formula, one from the Materials Project in space group P2_12_12_1, is level with the crystal, and has nearly the same volume.", "The relaxed crystal is itself among the listed phases, one built by analogy with a form of RbSnI₃.", "No moments survive from a start with parallel spins.", "The band gap is indirect, from a point near k = (0, 0.17, 0) to the zone-boundary point k = (0.5, 0, 0). The least direct gap lies at a point near k = (0.39, 0, 0). Here k is in the reciprocal axes of the conventional cell.", "Its band edges weren't searched for again with spin–orbit coupling, so its gap with that may be too wide."], "on_the_method": {"known_error": "On compounds with a large volume per atom in our tests, it missed measured formation enthalpies by 0.06 eV per atom and volumes by 1.7% on average. Its competing phases and elements may have used any of our builds. Put on one zero, their energies agreed within 0.13 meV per atom in nine of ten, but about one magnetic run in fifty ended in another state."}}, "run_times": {"relaxation_and_ground_state": ["Our DFT code, r²SCAN+rVV10 single point (20 atoms, 16 k-points, spin-polarised): 13 s on 16 vCPUs (AMD EPYC).", "Our DFT code, r²SCAN+rVV10 single point (20 atoms, 8 k-points): 16 s on 4 vCPUs (AMD EPYC).", "Our DFT code, r²SCAN+rVV10 relaxation, 2 runs (20 atoms): 14 s (60 k-points, 2 steps) and 23 s (16 k-points, 8 steps) on 16 vCPUs (AMD EPYC).", "Our DFT code, r²SCAN+rVV10 single point with band energies, 2 runs (20 atoms, 16 k-points): 14 s (bands at 19 k-points) and 19 s (bands at 38 k-points) on 16 vCPUs (AMD EPYC).", "Our DFT code, r²SCAN+rVV10+SOC single point with band energies (20 atoms, 8 k-points, bands at 15 k-points): 31 s on 16 vCPUs (AMD EPYC).", "Together these used 31 vCPU-minutes."]}}